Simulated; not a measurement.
{"formula": "V5Fe2", "space_group": "C2/m", "property": "plasma frequency and Fermi velocity", "method": {"name": "r²SCAN", "program": "The DFT code and BoltzTraP2 26.3.1", "known_error": "In our tests on 28 metals, its plasma frequencies missed the measured ones by 13% in the median and were mostly too high, most of all in the magnets Fe and FeSn, at 1.7 and 2.6 times the measured."}, "notes": ["BoltzTraP2 interpolated the bands from 6496 irreducible k-points. The sums over the Fermi surface are at 300 K, without spin–orbit coupling. The plasma frequency is Drude's, unscreened. All electrons are taken to have one mean free path λ, which isn't calculated. Correlations that make electrons heavier are left out.", "These are the figures of the magnetic order that is given, and can change much with that order.", "The remaining notes are on the crystal's structure and ground state.", "r²SCAN puts the magnetic metals Cr, Fe and Co too low in energy beside many of their compounds, so one that has been made can seem unstable, most of all where that element is among its competing phases.", "r²SCAN can give a metal moments that are too large, or that the real one lacks, and can choose the wrong order."], "structure": {"cell": {"a": 9.273, "b": 2.961, "c": 6.538, "beta": 98.25}, "sites": [["V", "2a", 0, 0, 0], ["V", "4i", 0.1401, 0, 0.4289], ["V", "4i", 0.2846, 0, 0.8556], ["Fe", "4i", 0.4276, 0, 0.2869]], "relaxed_in": "r²SCAN", "starting_structure": "a calculated one from the Alexandria database"}, "values": {"plasma_frequency_eV": 3.43, "rms_fermi_velocity_1e5_m_per_s": 2.86, "resistivity_times_mean_free_path_1e-16_ohm_m2": 13.5, "lowest_plasma_frequency_eV": 2.98, "highest_plasma_frequency_eV": 3.67, "resistivity_times_mean_free_path_along_best_axis_1e-16_ohm_m2": 12.0, "resistivity_times_mean_free_path_along_worst_axis_1e-16_ohm_m2": 17.1}, "ground_state": {"method": "r²SCAN", "program": "dft", "energy_above_hull_meV_per_atom": 18, "magnetic_order": "antiferromagnetic"}, "notes_on_the_results": {"notes": ["The plasma frequency is 3.67 eV along c, 3.59 along b and 2.98 normal to the bc plane, with a root mean square of 3.43. On their own k-mesh, these sums have 0.70 states per eV and atom at the Fermi level.", "The resistivity times λ is 12.0 × 10⁻¹⁶ Ω m² along c, 12.5 along b and 17.1 normal to the bc plane, with a harmonic mean of 13.5."]}, "run_times": {"this_property": ["r²SCAN single point with band energies, 28 runs (14 atoms, 576 k-points, spin-polarised): from 38 s (bands at 121 k-points) to 93 s (bands at 322 k-points) on 16 vCPUs, summing to 29 min.", "BoltzTraP2, band interpolation and Boltzmann transport, 4 runs (14 atoms): from 5 s (26 bands, 121 irreducible k-points) to 36 s (28 bands, 2,358 irreducible k-points) on 4 vCPUs (AMD EPYC), summing to 57 s.", "BoltzTraP2, band interpolation and Boltzmann transport (14 atoms, 28 bands, 6,496 irreducible k-points): 1.9 min on 32 vCPUs (Intel Xeon).", "Together these used 8.9 vCPU-hours."]}}